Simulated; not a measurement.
{"material": "amorphous Ti₀.₇Ta₀.₃O₂.₁₅ on GaN", "family": "amorphous insulators on GaN and silicon carbide", "design": {"channel": "GaN", "host": "Ti", "guest": "Ta", "share": 0.3, "nitrogen": 0}, "what": "one periodic stack of amorphous Ti₀.₇Ta₀.₃O₂.₁₅ and GaN(0001), with two interfaces", "formula": "Ga120Ta10Ti24H18N120O82", "method": "Quenched from the melt with the learned potential PET-MAD, and partly relaxed in r²SCAN with the channel's inner planes held. The barriers use this stack's line-up, HSE06 edges for the channel, and dielectric-dependent PBE0 edges for the vibrating glass. The channel is two mirrored halves, whose backs are capped with hydrogen and face each other across a gap.", "check_against_measurements": {"summary": "Barriers for holes were compared with 18 photoemission values from three groups, mostly of simple oxides on GaN. A change of insulator within one group's values was 0.63 eV off, against 1.03 eV for predicting no change, but among the metal oxides alone it was hardly better than predicting no change. Barriers for electrons failed the same check (1.6 eV off, no better than no change), and oxynitrides, the interface's own dipole and the other properties are unchecked.", "properties": {"barrier for holes": {"bar": "missed, with an error in a change of 0.63 eV, where 0.5 was allowed and predicting no change gives 1.03", "least_change_taken_as_resolved": "0.65 eV"}}, "failed": {"barrier for electrons": "an error in a change of 1.63 eV, against a bar of 0.50 and 1.60 for predicting no change"}}, "known_limit": "Against 12 measured cases on GaN and SiC, ten of this method's conduction edges were within about 0.8 eV, as often high as low. MgO's was about 3 eV too low, and that of an oxide of Al and Ti 1.5 eV too high. So a change in the barrier for electrons between insulators was no better than predicting none.", "caveats": ["By our own rule, a cell is partly crystallised if its cations' strongest Bragg peak is over half a perfect crystal's. Glassy ones have 0.15 to 0.4 of it, and some lie between.", "The hybrid's gaps of these glasses can miss those of real films by about 2 eV either way. Silica's is 9.9 eV against a measured 8.9 (Afanas'ev and Stesmans, 2000), and MgO's barriers on GaN are 2.3 eV for holes and 0.1 for electrons, against a measured 1.2 and 2.8 (Supardan and colleagues, 2019)."], "against_photoemission": "This very pair wasn't compared. In the check's TiO₂ on GaN, the insulator's conduction edge over the channel's valence edge is 0.53 eV above one group's measured value, and the barrier for holes is 0.34 eV above one group's measured value. This design may miss by another amount.", "quench_ps": 13.8, "partly_crystallised": false, "strongest_bragg_peak_of_the_cations": 0.244, "barriers_ev": {"electrons": 0.365, "holes": 1.358}, "r2scan_gap_at_one_k_point_ev": 1.844, "largest_force_left_ev_angstrom": 0.053, "structure_from_learned_potential": {"lattice_angstrom": [[9.567, 5.524, 0.0], [-9.567, 5.524, 0.0], [0.0, 0.0, 46.604]], "sites_fractional": [["Ga", 0.0044, 0.5047, 0.6004], ["Ga", 0.1697, 0.837, 0.6014], ["Ga", 0.0026, 0.0039, 0.6004], ["Ga", 0.1713, 0.3386, 0.6037], ["Ga", 0.3361, 0.6709, 0.6037], ["Ga", 0.3345, 0.1736, 0.6039], ["Ga", 0.503, 0.5043, 0.6018], ["Ga", 0.6671, 0.8341, 0.6019], ["Ga", 0.4994, 0.0018, 0.6025], ["Ga", 0.6705, 0.339, 0.6031], ["Ga", 0.8388, 0.6698, 0.6022], ["Ga", 0.8365, 0.1711, 0.6016], ["N", 0.1721, 0.6716, 0.5875], ["N", 0.3355, 0.0075, 0.5892], ["N", 0.1695, 0.173, 0.5883], ["N", 0.3362, 0.5049, 0.5885], ["N", 0.5006, 0.8355, 0.5882], ["N", 0.5031, 0.3364, 0.5887], ["N", 0.6714, 0.6695, 0.5888], ["N", 0.8329, 0.0021, 0.5885], ["N", 0.6675, 0.1695, 0.5893], ["N", 0.8365, 0.5023, 0.5879], ["N", 0.0025, 0.8373, 0.5876], ["N", 0.0041, 0.3359, 0.5883], ["Ga", 0.1682, 0.6675, 0.5463], ["Ga", 0.3337, 0.0015, 0.547], ["Ga", 0.1678, 0.1683, 0.5467], ["Ga", 0.3333, 0.5008, 0.5469], ["Ga", 0.4993, 0.833, 0.5467], ["Ga", 0.5003, 0.3333, 0.5469], ["Ga", 0.6674, 0.6668, 0.5467], ["Ga", 0.8329, 0.0001, 0.5464], ["Ga", 0.6665, 0.1671, 0.547], ["Ga", 0.8335, 0.5001, 0.5464], ["Ga", 0.0002, 0.8335, 0.5462], ["Ga", 0.0013, 0.3336, 0.5465], ["N", 0.0, 0.5, 0.5326], ["N", 0.1667, 0.8333, 0.5326], ["N", 0.0, 0.0, 0.5326], ["N", 0.1667, 0.3333, 0.5326], ["N", 0.3333, 0.6667, 0.5326], ["N", 0.3333, 0.1667, 0.5326], ["N", 0.5, 0.5, 0.5326], ["N", 0.6667, 0.8333, 0.5326], ["N", 0.5, 0.0, 0.5326], ["N", 0.6667, 0.3333, 0.5326], ["N", 0.8333, 0.6667, 0.5326], ["N", 0.8333, 0.1667, 0.5326], ["Ga", 0.0, 0.5, 0.4906], ["Ga", 0.1667, 0.8333, 0.4906], ["Ga", 0.0, 0.0, 0.4906], ["Ga", 0.1667, 0.3333, 0.4906], ["Ga", 0.3333, 0.6667, 0.4906], ["Ga", 0.3333, 0.1667, 0.4906], ["Ga", 0.5, 0.5, 0.4906], ["Ga", 0.6667, 0.8333, 0.4906], ["Ga", 0.5, 0.0, 0.4906], ["Ga", 0.6667, 0.3333, 0.4906], ["Ga", 0.8333, 0.6667, 0.4906], ["Ga", 0.8333, 0.1667, 0.4906], ["N", 0.1667, 0.6667, 0.4768], ["N", 0.3333, 1.0, 0.4768], ["N", 0.1667, 0.1667, 0.4768], ["N", 0.3333, 0.5, 0.4768], ["N", 0.5, 0.8333, 0.4768], ["N", 0.5, 0.3333, 0.4768], ["N", 0.6667, 0.6667, 0.4768], ["N", 0.8333, 1.0, 0.4768], ["N", 0.6667, 0.1667, 0.4768], ["N", 0.8333, 0.5, 0.4768], ["N", 0.0, 0.8333, 0.4768], ["N", 1.0, 0.3333, 0.4768], ["Ga", 0.1667, 0.6667, 0.4349], ["Ga", 0.3333, 1.0, 0.4349], ["Ga", 0.1667, 0.1667, 0.4349], ["Ga", 0.3333, 0.5, 0.4349], ["Ga", 0.5, 0.8333, 0.4349], ["Ga", 0.5, 0.3333, 0.4349], ["Ga", 0.6667, 0.6667, 0.4349], ["Ga", 0.8333, 1.0, 0.4349], ["Ga", 0.6667, 0.1667, 0.4349], ["Ga", 0.8333, 0.5, 0.4349], ["Ga", 0.0, 0.8333, 0.4349], ["Ga", 1.0, 0.3333, 0.4349], ["N", 0.0, 0.5, 0.4211], ["N", 0.1667, 0.8333, 0.4211], ["N", 0.0, 0.0, 0.4211], ["N", 0.1667, 0.3333, 0.4211], ["N", 0.3333, 0.6667, 0.4211], ["N", 0.3333, 0.1667, 0.4211], ["N", 0.5, 0.5, 0.4211], ["N", 0.6667, 0.8333, 0.4211], ["N", 0.5, 0.0, 0.4211], ["N", 0.6667, 0.3333, 0.4211], ["N", 0.8333, 0.6667, 0.4211], ["N", 0.8333, 0.1667, 0.4211], ["Ga", 0.0, 0.5, 0.3791], ["Ga", 0.1667, 0.8333, 0.3791], ["Ga", 0.0, 0.0, 0.3791], ["Ga", 0.1667, 0.3333, 0.3791], ["Ga", 0.3333, 0.6667, 0.3791], ["Ga", 0.3333, 0.1667, 0.3791], ["Ga", 0.5, 0.5, 0.3791], ["Ga", 0.6667, 0.8333, 0.3791], ["Ga", 0.5, 0.0, 0.3791], ["Ga", 0.6667, 0.3333, 0.3791], ["Ga", 0.8333, 0.6667, 0.3791], ["Ga", 0.8333, 0.1667, 0.3791], ["N", 0.1667, 0.6667, 0.3654], ["N", 0.3333, 1.0, 0.3654], ["N", 0.1667, 0.1667, 0.3654], ["N", 0.3333, 0.5, 0.3654], ["N", 0.5, 0.8333, 0.3654], ["N", 0.5, 0.3333, 0.3654], ["N", 0.6667, 0.6667, 0.3654], ["N", 0.8333, 1.0, 0.3654], ["N", 0.6667, 0.1667, 0.3654], ["N", 0.8333, 0.5, 0.3654], ["N", 0.0, 0.8333, 0.3654], ["N", 1.0, 0.3333, 0.3654], ["H", 0.3333, 1.0, 0.3435], ["H", 0.1667, 0.1667, 0.3435], ["H", 0.3333, 0.5, 0.3435], ["H", 0.5, 0.8333, 0.3435], ["H", 0.6667, 0.6667, 0.3435], ["H", 0.6667, 0.1667, 0.3435], ["H", 0.8333, 0.5, 0.3435], ["H", 0.0, 0.8333, 0.3435], ["H", 1.0, 0.3333, 0.3435], ["Ga", 0.9944, 0.4935, 0.9988], ["Ga", 0.1587, 0.8288, 0.9999], ["Ga", 0.9915, 0.994, 0.998], ["Ga", 0.1638, 0.3319, 0.0007], ["Ga", 0.3335, 0.6722, 0.9982], ["Ga", 0.328, 0.163, 0.0024], ["Ga", 0.4978, 0.5003, 0.0006], ["Ga", 0.6628, 0.8368, 0.0004], ["Ga", 0.4991, 0.0013, 0.005], ["Ga", 0.6622, 0.3312, 0.0], ["Ga", 0.8298, 0.6667, 0.0004], ["Ga", 0.8312, 0.1643, 0.001], ["N", 0.1618, 0.6624, 0.0122], ["N", 0.326, 0.994, 0.0148], ["N", 0.1595, 0.1619, 0.013], ["N", 0.3312, 0.5023, 0.0124], ["N", 0.4964, 0.8325, 0.0155], ["N", 0.4962, 0.3321, 0.0144], ["N", 0.6637, 0.6692, 0.0136], ["N", 0.8316, 0.9987, 0.0143], ["N", 0.6684, 0.1711, 0.015], ["N", 0.8296, 0.4982, 0.013], ["N", 0.9947, 0.8318, 0.0142], ["N", 0.9981, 0.3314, 0.0146], ["Ga", 0.1662, 0.6659, 0.0548], ["Ga", 0.3314, 0.9985, 0.0564], ["Ga", 0.1645, 0.1654, 0.0554], ["Ga", 0.3331, 0.5009, 0.0551], ["Ga", 0.4997, 0.8321, 0.0565], ["Ga", 0.5002, 0.3335, 0.056], ["Ga", 0.6668, 0.6676, 0.0555], ["Ga", 0.8337, 0.9997, 0.0557], ["Ga", 0.6683, 0.1684, 0.0565], ["Ga", 0.8334, 0.4998, 0.0553], ["Ga", 0.9993, 0.8336, 0.0556], ["Ga", 0.9998, 0.3334, 0.0558], ["N", 0.0, 0.5, 0.0695], ["N", 0.1667, 0.8333, 0.0695], ["N", 0.0, 0.0, 0.0695], ["N", 0.1667, 0.3333, 0.0695], ["N", 0.3333, 0.6667, 0.0695], ["N", 0.3333, 0.1667, 0.0695], ["N", 0.5, 0.5, 0.0695], ["N", 0.6667, 0.8333, 0.0695], ["N", 0.5, 0.0, 0.0695], ["N", 0.6667, 0.3333, 0.0695], ["N", 0.8333, 0.6667, 0.0695], ["N", 0.8333, 0.1667, 0.0695], ["Ga", 0.0, 0.5, 0.1115], ["Ga", 0.1667, 0.8333, 0.1115], ["Ga", 0.0, 0.0, 0.1115], ["Ga", 0.1667, 0.3333, 0.1115], ["Ga", 0.3333, 0.6667, 0.1115], ["Ga", 0.3333, 0.1667, 0.1115], ["Ga", 0.5, 0.5, 0.1115], ["Ga", 0.6667, 0.8333, 0.1115], ["Ga", 0.5, 0.0, 0.1115], ["Ga", 0.6667, 0.3333, 0.1115], ["Ga", 0.8333, 0.6667, 0.1115], ["Ga", 0.8333, 0.1667, 0.1115], ["N", 0.1667, 0.6667, 0.1252], ["N", 0.3333, 1.0, 0.1252], ["N", 0.1667, 0.1667, 0.1252], ["N", 0.3333, 0.5, 0.1252], ["N", 0.5, 0.8333, 0.1252], ["N", 0.5, 0.3333, 0.1252], ["N", 0.6667, 0.6667, 0.1252], ["N", 0.8333, 1.0, 0.1252], ["N", 0.6667, 0.1667, 0.1252], ["N", 0.8333, 0.5, 0.1252], ["N", 0.0, 0.8333, 0.1252], ["N", 1.0, 0.3333, 0.1252], ["Ga", 0.1667, 0.6667, 0.1672], ["Ga", 0.3333, 1.0, 0.1672], ["Ga", 0.1667, 0.1667, 0.1672], ["Ga", 0.3333, 0.5, 0.1672], ["Ga", 0.5, 0.8333, 0.1672], ["Ga", 0.5, 0.3333, 0.1672], ["Ga", 0.6667, 0.6667, 0.1672], ["Ga", 0.8333, 1.0, 0.1672], ["Ga", 0.6667, 0.1667, 0.1672], ["Ga", 0.8333, 0.5, 0.1672], ["Ga", 0.0, 0.8333, 0.1672], ["Ga", 1.0, 0.3333, 0.1672], ["N", 0.0, 0.5, 0.1809], ["N", 0.1667, 0.8333, 0.1809], ["N", 0.0, 0.0, 0.1809], ["N", 0.1667, 0.3333, 0.1809], ["N", 0.3333, 0.6667, 0.1809], ["N", 0.3333, 0.1667, 0.1809], ["N", 0.5, 0.5, 0.1809], ["N", 0.6667, 0.8333, 0.1809], ["N", 0.5, 0.0, 0.1809], ["N", 0.6667, 0.3333, 0.1809], ["N", 0.8333, 0.6667, 0.1809], ["N", 0.8333, 0.1667, 0.1809], ["Ga", 0.0, 0.5, 0.2229], ["Ga", 0.1667, 0.8333, 0.2229], ["Ga", 0.0, 0.0, 0.2229], ["Ga", 0.1667, 0.3333, 0.2229], ["Ga", 0.3333, 0.6667, 0.2229], ["Ga", 0.3333, 0.1667, 0.2229], ["Ga", 0.5, 0.5, 0.2229], ["Ga", 0.6667, 0.8333, 0.2229], ["Ga", 0.5, 0.0, 0.2229], ["Ga", 0.6667, 0.3333, 0.2229], ["Ga", 0.8333, 0.6667, 0.2229], ["Ga", 0.8333, 0.1667, 0.2229], ["N", 0.1667, 0.6667, 0.2366], ["N", 0.3333, 1.0, 0.2366], ["N", 0.1667, 0.1667, 0.2366], ["N", 0.3333, 0.5, 0.2366], ["N", 0.5, 0.8333, 0.2366], ["N", 0.5, 0.3333, 0.2366], ["N", 0.6667, 0.6667, 0.2366], ["N", 0.8333, 1.0, 0.2366], ["N", 0.6667, 0.1667, 0.2366], ["N", 0.8333, 0.5, 0.2366], ["N", 0.0, 0.8333, 0.2366], ["N", 1.0, 0.3333, 0.2366], ["H", 0.3333, 1.0, 0.2585], ["H", 0.1667, 0.1667, 0.2585], ["H", 0.3333, 0.5, 0.2585], ["H", 0.5, 0.8333, 0.2585], ["H", 0.6667, 0.6667, 0.2585], ["H", 0.6667, 0.1667, 0.2585], ["H", 0.8333, 0.5, 0.2585], ["H", 0.0, 0.8333, 0.2585], ["H", 1.0, 0.3333, 0.2585], ["O", 0.1455, 0.654, 0.6857], ["O", 0.7956, 0.2044, 0.856], ["Ti", 0.1671, 0.1847, 0.7328], ["O", 0.7204, 0.9612, 0.8442], ["Ti", 0.0227, 0.5648, 0.8182], ["O", 0.7323, 0.2625, 0.6934], ["O", 0.8737, 0.4549, 0.7961], ["Ta", 0.8363, 0.1047, 0.7677], ["O", 0.4437, 0.7654, 0.6991], ["O", 0.3297, 0.5626, 0.8529], ["Ti", 0.4657, 0.1471, 0.943], ["O", 0.0856, 0.2411, 0.859], ["O", 0.6208, 0.5093, 0.9036], ["O", 0.8665, 0.6708, 0.6409], ["Ti", 0.1467, 0.8668, 0.7603], ["O", 0.3292, 0.3164, 0.747], ["O", 0.5275, 0.3771, 0.6901], ["O", 0.2043, 0.5502, 0.7341], ["O", 0.189, 0.9018, 0.8565], ["Ta", 0.5327, 0.8652, 0.6639], ["Ti", 0.4194, 0.5142, 0.8248], ["O", 0.8479, 0.1576, 0.9617], ["O", 0.0937, 0.4432, 0.9069], ["O", 0.3832, 0.9674, 0.9222], ["Ti", 0.0506, 0.546, 0.7187], ["O", 0.0505, 0.4634, 0.8461], ["Ta", 0.7699, 0.702, 0.887], ["O", 0.8122, 0.6453, 0.9603], ["O", 0.3266, 0.2047, 0.6428], ["Ti", 0.8933, 0.1316, 0.8441], ["O", 0.7239, 0.9146, 0.7623], ["O", 0.6328, 0.3263, 0.9586], ["O", 0.0057, 0.1855, 0.748], ["O", 0.3236, 0.1307, 0.8074], ["Ti", 0.7677, 0.3768, 0.7637], ["O", 0.4474, 0.2171, 0.9076], ["Ti", 0.0341, 0.8447, 0.8333], ["O", 0.7783, 0.8313, 0.9121], ["O", 0.3374, 0.6719, 0.6443], ["Ti", 0.3771, 0.7982, 0.7909], ["O", 0.0363, 0.5225, 0.6395], ["O", 0.8775, 0.5487, 0.6908], ["O", 0.0795, 0.7115, 0.7405], ["Ti", 0.5223, 0.4284, 0.7557], ["O", 0.952, 0.9506, 0.9586], ["Ta", 0.3012, 0.0142, 0.8875], ["O", 0.3101, 0.3975, 0.8956], ["O", 0.7077, 0.4927, 0.7488], ["Ti", 0.4358, 0.3599, 0.8851], ["O", 0.1419, 0.0196, 0.7458], ["Ti", 0.66, 0.4995, 0.9435], ["O", 0.0268, 0.8646, 0.687], ["Ti", 0.0025, 0.8352, 0.937], ["O", 0.0098, 0.022, 0.6393], ["O", 0.9299, 0.1523, 0.9142], ["O", 0.194, 0.3715, 0.6436], ["Ti", 0.7049, 0.3989, 0.679], ["O", 0.1081, 0.8109, 0.9616], ["O", 0.7524, 0.7615, 0.7985], ["Ta", 0.008, 0.3177, 0.9396], ["O", 0.5234, 0.5017, 0.9614], ["O", 0.2532, 0.36, 0.8122], ["Ti", 0.5972, 0.7181, 0.7723], ["O", 0.9426, 0.089, 0.6925], ["O", 0.6512, 0.8795, 0.9626], ["O", 0.9651, 0.6572, 0.8409], ["O", 0.0631, 0.8251, 0.7958], ["O", 0.9089, 0.688, 0.9062], ["Ti", 0.3811, 0.6131, 0.7206], ["O", 0.5199, 0.5148, 0.7894], ["Ti", 0.6034, 0.073, 0.8436], ["O", 0.5875, 0.2049, 0.8237], ["O", 0.4912, 0.4958, 0.6411], ["O", 0.4409, 0.3808, 0.8452], ["O", 0.215, 0.1906, 0.6941], ["O", 0.6417, 0.8206, 0.6412], ["O", 0.1584, 0.8238, 0.6402], ["O", 0.2088, 0.6724, 0.8044], ["Ta", 0.1638, 0.4295, 0.8711], ["O", 0.4684, 0.0231, 0.8692], ["Ta", 0.0155, 0.712, 0.6658], ["O", 0.8672, 0.8213, 0.8547], ["Ta", 0.377, 0.362, 0.667], ["O", 0.8985, 0.1514, 0.8053], ["O", 0.4862, 0.9751, 0.6417], ["Ti", 0.4731, 0.1178, 0.7929], ["O", 0.5053, 0.9616, 0.8107], ["O", 0.0189, 0.379, 0.6896], ["O", 0.6783, 0.0091, 0.6847], ["O", 0.5411, 0.2654, 0.7688], ["Ta", 0.2329, 0.1963, 0.8306], ["Ti", 0.0559, 0.0363, 0.675], ["O", 0.3348, 0.9294, 0.7724], ["O", 0.2861, 0.1662, 0.8691], ["Ti", 0.7931, 0.996, 0.9331], ["Ti", 0.4931, 0.889, 0.9425], ["O", 0.6369, 0.9688, 0.9153], ["O", 0.3299, 0.4846, 0.6915], ["O", 0.5254, 0.0387, 0.966], ["O", 0.3359, 0.1472, 0.9633], ["O", 0.9062, 0.4103, 0.7404], ["O", 0.3667, 0.731, 0.9603], ["O", 0.0568, 0.0382, 0.8279], ["O", 0.6863, 0.3614, 0.6421], ["O", 0.6113, 0.6425, 0.8568], ["Ti", 0.6937, 0.7889, 0.8314], ["Ti", 0.1686, 0.5158, 0.6609], ["O", 0.7161, 0.1755, 0.7659], ["O", 0.5102, 0.7185, 0.8113], ["O", 0.1407, 0.953, 0.9115], ["O", 0.4408, 0.7388, 0.7613], ["O", 0.1506, 0.3252, 0.9609], ["Ta", 0.8528, 0.1946, 0.6797], ["O", 0.9692, 0.4401, 0.9607], ["O", 0.8526, 0.1938, 0.641], ["O", 0.5402, 0.6031, 0.7389]]}, "structure_after_r2scan": {"lattice_angstrom": [[9.567, 5.524, 0.0], [-9.567, 5.524, 0.0], [0.0, 0.0, 46.604]], "sites_fractional": [["Ga", 0.0051, 0.504, 0.6], ["Ga", 0.1696, 0.8361, 0.6014], ["Ga", 0.0036, 0.0038, 0.6006], ["Ga", 0.1718, 0.338, 0.6032], ["Ga", 0.3365, 0.6702, 0.6033], ["Ga", 0.3353, 0.1727, 0.6033], ["Ga", 0.5032, 0.5032, 0.6015], ["Ga", 0.6673, 0.8334, 0.6014], ["Ga", 0.4995, 0.0004, 0.602], ["Ga", 0.6713, 0.3383, 0.6027], ["Ga", 0.8393, 0.6692, 0.6019], ["Ga", 0.8368, 0.1706, 0.6014], ["N", 0.1728, 0.6715, 0.5875], ["N", 0.3356, 0.0062, 0.5891], ["N", 0.17, 0.1724, 0.5882], ["N", 0.3368, 0.5044, 0.5883], ["N", 0.5011, 0.8347, 0.5879], ["N", 0.504, 0.336, 0.5885], ["N", 0.6717, 0.6687, 0.5886], ["N", 0.834, 0.0019, 0.5886], ["N", 0.6679, 0.1687, 0.5892], ["N", 0.8373, 0.502, 0.5878], ["N", 0.0031, 0.8373, 0.5877], ["N", 0.0045, 0.3353, 0.5881], ["Ga", 0.1683, 0.6677, 0.5462], ["Ga", 0.3336, 0.0013, 0.5469], ["Ga", 0.1677, 0.1682, 0.5466], ["Ga", 0.3335, 0.5008, 0.5467], ["Ga", 0.4993, 0.8329, 0.5464], ["Ga", 0.5004, 0.3334, 0.5468], ["Ga", 0.6674, 0.6667, 0.5466], ["Ga", 0.8332, 0.0001, 0.5465], ["Ga", 0.6665, 0.167, 0.5469], ["Ga", 0.8335, 0.5001, 0.5463], ["Ga", 0.0004, 0.8336, 0.5462], ["Ga", 0.0013, 0.3335, 0.5464], ["N", 0.0, 0.5, 0.5326], ["N", 0.1667, 0.8333, 0.5326], ["N", 0.0, 0.0, 0.5326], ["N", 0.1667, 0.3333, 0.5326], ["N", 0.3333, 0.6667, 0.5326], ["N", 0.3333, 0.1667, 0.5326], ["N", 0.5, 0.5, 0.5326], ["N", 0.6667, 0.8333, 0.5326], ["N", 0.5, 0.0, 0.5326], ["N", 0.6667, 0.3333, 0.5326], ["N", 0.8333, 0.6667, 0.5326], ["N", 0.8333, 0.1667, 0.5326], ["Ga", 0.0, 0.5, 0.4906], ["Ga", 0.1667, 0.8333, 0.4906], ["Ga", 0.0, 0.0, 0.4906], ["Ga", 0.1667, 0.3333, 0.4906], ["Ga", 0.3333, 0.6667, 0.4906], ["Ga", 0.3333, 0.1667, 0.4906], ["Ga", 0.5, 0.5, 0.4906], ["Ga", 0.6667, 0.8333, 0.4906], ["Ga", 0.5, 0.0, 0.4906], ["Ga", 0.6667, 0.3333, 0.4906], ["Ga", 0.8333, 0.6667, 0.4906], ["Ga", 0.8333, 0.1667, 0.4906], ["N", 0.1667, 0.6667, 0.4768], ["N", 0.3333, 1.0, 0.4768], ["N", 0.1667, 0.1667, 0.4768], ["N", 0.3333, 0.5, 0.4768], ["N", 0.5, 0.8333, 0.4768], ["N", 0.5, 0.3333, 0.4768], ["N", 0.6667, 0.6667, 0.4768], ["N", 0.8333, 1.0, 0.4768], ["N", 0.6667, 0.1667, 0.4768], ["N", 0.8333, 0.5, 0.4768], ["N", 0.0, 0.8333, 0.4768], ["N", 1.0, 0.3333, 0.4768], ["Ga", 0.1667, 0.6667, 0.4349], ["Ga", 0.3333, 1.0, 0.4349], ["Ga", 0.1667, 0.1667, 0.4349], ["Ga", 0.3333, 0.5, 0.4349], ["Ga", 0.5, 0.8333, 0.4349], ["Ga", 0.5, 0.3333, 0.4349], ["Ga", 0.6667, 0.6667, 0.4349], ["Ga", 0.8333, 1.0, 0.4349], ["Ga", 0.6667, 0.1667, 0.4349], ["Ga", 0.8333, 0.5, 0.4349], ["Ga", 0.0, 0.8333, 0.4349], ["Ga", 1.0, 0.3333, 0.4349], ["N", 0.0, 0.5, 0.4211], ["N", 0.1667, 0.8333, 0.4211], ["N", 0.0, 0.0, 0.4211], ["N", 0.1667, 0.3333, 0.4211], ["N", 0.3333, 0.6667, 0.4211], ["N", 0.3333, 0.1667, 0.4211], ["N", 0.5, 0.5, 0.4211], ["N", 0.6667, 0.8333, 0.4211], ["N", 0.5, 0.0, 0.4211], ["N", 0.6667, 0.3333, 0.4211], ["N", 0.8333, 0.6667, 0.4211], ["N", 0.8333, 0.1667, 0.4211], ["Ga", 0.0, 0.5, 0.3791], ["Ga", 0.1667, 0.8333, 0.3791], ["Ga", 0.0, 0.0, 0.3791], ["Ga", 0.1667, 0.3333, 0.3791], ["Ga", 0.3333, 0.6667, 0.3791], ["Ga", 0.3333, 0.1667, 0.3791], ["Ga", 0.5, 0.5, 0.3791], ["Ga", 0.6667, 0.8333, 0.3791], ["Ga", 0.5, 0.0, 0.3791], ["Ga", 0.6667, 0.3333, 0.3791], ["Ga", 0.8333, 0.6667, 0.3791], ["Ga", 0.8333, 0.1667, 0.3791], ["N", 0.1667, 0.6667, 0.3654], ["N", 0.3333, 1.0, 0.3654], ["N", 0.1667, 0.1667, 0.3654], ["N", 0.3333, 0.5, 0.3654], ["N", 0.5, 0.8333, 0.3654], ["N", 0.5, 0.3333, 0.3654], ["N", 0.6667, 0.6667, 0.3654], ["N", 0.8333, 1.0, 0.3654], ["N", 0.6667, 0.1667, 0.3654], ["N", 0.8333, 0.5, 0.3654], ["N", 0.0, 0.8333, 0.3654], ["N", 1.0, 0.3333, 0.3654], ["H", 0.3333, 1.0, 0.3435], ["H", 0.1667, 0.1667, 0.3435], ["H", 0.3333, 0.5, 0.3435], ["H", 0.5, 0.8333, 0.3435], ["H", 0.6667, 0.6667, 0.3435], ["H", 0.6667, 0.1667, 0.3435], ["H", 0.8333, 0.5, 0.3435], ["H", 0.0, 0.8333, 0.3435], ["H", 1.0, 0.3333, 0.3435], ["Ga", 0.9944, 0.4912, 0.9984], ["Ga", 0.1592, 0.8266, 0.9997], ["Ga", 0.9915, 0.9913, 0.9975], ["Ga", 0.1643, 0.3298, 0.0005], ["Ga", 0.3338, 0.67, 0.9979], ["Ga", 0.3285, 0.1612, 0.002], ["Ga", 0.4981, 0.4984, 0.0004], ["Ga", 0.6632, 0.8347, 0.0004], ["Ga", 0.4995, 0.9992, 0.005], ["Ga", 0.6626, 0.3292, 0.0001], ["Ga", 0.8302, 0.6645, 0.0001], ["Ga", 0.8317, 0.1623, 0.0008], ["N", 0.1622, 0.6602, 0.0121], ["N", 0.3268, 0.9926, 0.0146], ["N", 0.1599, 0.1597, 0.0128], ["N", 0.3317, 0.5004, 0.0123], ["N", 0.4969, 0.8307, 0.0154], ["N", 0.4966, 0.3303, 0.0142], ["N", 0.6642, 0.667, 0.0134], ["N", 0.8323, 0.9969, 0.0142], ["N", 0.6691, 0.1692, 0.0148], ["N", 0.8302, 0.4963, 0.0129], ["N", 0.9951, 0.8301, 0.014], ["N", 0.9985, 0.3294, 0.0144], ["Ga", 0.1662, 0.6655, 0.0547], ["Ga", 0.3314, 0.9984, 0.0563], ["Ga", 0.1645, 0.1651, 0.0553], ["Ga", 0.3331, 0.5007, 0.0551], ["Ga", 0.4996, 0.8319, 0.0565], ["Ga", 0.5001, 0.3333, 0.056], ["Ga", 0.6668, 0.6673, 0.0555], ["Ga", 0.8338, 0.9996, 0.0556], ["Ga", 0.6684, 0.1683, 0.0565], ["Ga", 0.8335, 0.4997, 0.0552], ["Ga", 0.9993, 0.8335, 0.0555], ["Ga", 0.9998, 0.3332, 0.0557], ["N", 0.0, 0.5, 0.0695], ["N", 0.1667, 0.8333, 0.0695], ["N", 0.0, 0.0, 0.0695], ["N", 0.1667, 0.3333, 0.0695], ["N", 0.3333, 0.6667, 0.0695], ["N", 0.3333, 0.1667, 0.0695], ["N", 0.5, 0.5, 0.0695], ["N", 0.6667, 0.8333, 0.0695], ["N", 0.5, 0.0, 0.0695], ["N", 0.6667, 0.3333, 0.0695], ["N", 0.8333, 0.6667, 0.0695], ["N", 0.8333, 0.1667, 0.0695], ["Ga", 0.0, 0.5, 0.1115], ["Ga", 0.1667, 0.8333, 0.1115], ["Ga", 0.0, 0.0, 0.1115], ["Ga", 0.1667, 0.3333, 0.1115], ["Ga", 0.3333, 0.6667, 0.1115], ["Ga", 0.3333, 0.1667, 0.1115], ["Ga", 0.5, 0.5, 0.1115], ["Ga", 0.6667, 0.8333, 0.1115], ["Ga", 0.5, 0.0, 0.1115], ["Ga", 0.6667, 0.3333, 0.1115], ["Ga", 0.8333, 0.6667, 0.1115], ["Ga", 0.8333, 0.1667, 0.1115], ["N", 0.1667, 0.6667, 0.1252], ["N", 0.3333, 1.0, 0.1252], ["N", 0.1667, 0.1667, 0.1252], ["N", 0.3333, 0.5, 0.1252], ["N", 0.5, 0.8333, 0.1252], ["N", 0.5, 0.3333, 0.1252], ["N", 0.6667, 0.6667, 0.1252], ["N", 0.8333, 1.0, 0.1252], ["N", 0.6667, 0.1667, 0.1252], ["N", 0.8333, 0.5, 0.1252], ["N", 0.0, 0.8333, 0.1252], ["N", 1.0, 0.3333, 0.1252], ["Ga", 0.1667, 0.6667, 0.1672], ["Ga", 0.3333, 1.0, 0.1672], ["Ga", 0.1667, 0.1667, 0.1672], ["Ga", 0.3333, 0.5, 0.1672], ["Ga", 0.5, 0.8333, 0.1672], ["Ga", 0.5, 0.3333, 0.1672], ["Ga", 0.6667, 0.6667, 0.1672], ["Ga", 0.8333, 1.0, 0.1672], ["Ga", 0.6667, 0.1667, 0.1672], ["Ga", 0.8333, 0.5, 0.1672], ["Ga", 0.0, 0.8333, 0.1672], ["Ga", 1.0, 0.3333, 0.1672], ["N", 0.0, 0.5, 0.1809], ["N", 0.1667, 0.8333, 0.1809], ["N", 0.0, 0.0, 0.1809], ["N", 0.1667, 0.3333, 0.1809], ["N", 0.3333, 0.6667, 0.1809], ["N", 0.3333, 0.1667, 0.1809], ["N", 0.5, 0.5, 0.1809], ["N", 0.6667, 0.8333, 0.1809], ["N", 0.5, 0.0, 0.1809], ["N", 0.6667, 0.3333, 0.1809], ["N", 0.8333, 0.6667, 0.1809], ["N", 0.8333, 0.1667, 0.1809], ["Ga", 0.0, 0.5, 0.2229], ["Ga", 0.1667, 0.8333, 0.2229], ["Ga", 0.0, 0.0, 0.2229], ["Ga", 0.1667, 0.3333, 0.2229], ["Ga", 0.3333, 0.6667, 0.2229], ["Ga", 0.3333, 0.1667, 0.2229], ["Ga", 0.5, 0.5, 0.2229], ["Ga", 0.6667, 0.8333, 0.2229], ["Ga", 0.5, 0.0, 0.2229], ["Ga", 0.6667, 0.3333, 0.2229], ["Ga", 0.8333, 0.6667, 0.2229], ["Ga", 0.8333, 0.1667, 0.2229], ["N", 0.1667, 0.6667, 0.2366], ["N", 0.3333, 1.0, 0.2366], ["N", 0.1667, 0.1667, 0.2366], ["N", 0.3333, 0.5, 0.2366], ["N", 0.5, 0.8333, 0.2366], ["N", 0.5, 0.3333, 0.2366], ["N", 0.6667, 0.6667, 0.2366], ["N", 0.8333, 1.0, 0.2366], ["N", 0.6667, 0.1667, 0.2366], ["N", 0.8333, 0.5, 0.2366], ["N", 0.0, 0.8333, 0.2366], ["N", 1.0, 0.3333, 0.2366], ["H", 0.3333, 1.0, 0.2585], ["H", 0.1667, 0.1667, 0.2585], ["H", 0.3333, 0.5, 0.2585], ["H", 0.5, 0.8333, 0.2585], ["H", 0.6667, 0.6667, 0.2585], ["H", 0.6667, 0.1667, 0.2585], ["H", 0.8333, 0.5, 0.2585], ["H", 0.0, 0.8333, 0.2585], ["H", 1.0, 0.3333, 0.2585], ["O", 0.1466, 0.6536, 0.6856], ["O", 0.8065, 0.2033, 0.8557], ["Ti", 0.1819, 0.18, 0.7335], ["O", 0.7244, 0.9568, 0.8452], ["Ti", 0.0293, 0.5629, 0.8192], ["O", 0.7317, 0.2596, 0.6938], ["O", 0.8875, 0.4498, 0.7962], ["Ta", 0.8483, 0.0957, 0.7675], ["O", 0.4484, 0.757, 0.6994], ["O", 0.3385, 0.5586, 0.8537], ["Ti", 0.4679, 0.14, 0.9437], ["O", 0.0944, 0.2394, 0.8585], ["O", 0.6257, 0.5032, 0.9038], ["O", 0.8679, 0.6698, 0.6406], ["Ti", 0.159, 0.8621, 0.7615], ["O", 0.344, 0.3144, 0.747], ["O", 0.5294, 0.3721, 0.6895], ["O", 0.2107, 0.5448, 0.7335], ["O", 0.1948, 0.8921, 0.8572], ["Ta", 0.5286, 0.8578, 0.6633], ["Ti", 0.4359, 0.5133, 0.8266], ["O", 0.8481, 0.1519, 0.9614], ["O", 0.0965, 0.4369, 0.9071], ["O", 0.3865, 0.9598, 0.9223], ["Ti", 0.0599, 0.5443, 0.7183], ["O", 0.0609, 0.4642, 0.847], ["Ta", 0.7755, 0.6944, 0.8868], ["O", 0.8137, 0.6402, 0.9601], ["O", 0.3304, 0.2039, 0.6421], ["Ti", 0.8995, 0.1243, 0.8449], ["O", 0.7304, 0.907, 0.7605], ["O", 0.6341, 0.3216, 0.9588], ["O", 0.0195, 0.1778, 0.7484], ["O", 0.3322, 0.1258, 0.8085], ["Ti", 0.7785, 0.3704, 0.764], ["O", 0.4549, 0.2099, 0.9081], ["Ti", 0.0399, 0.8412, 0.834], ["O", 0.7789, 0.8228, 0.9113], ["O", 0.3384, 0.6696, 0.6439], ["Ti", 0.3863, 0.7921, 0.7924], ["O", 0.0386, 0.5199, 0.639], ["O", 0.8782, 0.5458, 0.6899], ["O", 0.0901, 0.7108, 0.7407], ["Ti", 0.5337, 0.4244, 0.7577], ["O", 0.9517, 0.9452, 0.9581], ["Ta", 0.3045, 0.0064, 0.8881], ["O", 0.3143, 0.3909, 0.8964], ["O", 0.7156, 0.4852, 0.7494], ["Ti", 0.44, 0.3518, 0.8866], ["O", 0.1594, 0.0148, 0.7455], ["Ti", 0.6604, 0.4942, 0.9439], ["O", 0.0214, 0.8602, 0.6874], ["Ti", 0.0049, 0.8295, 0.937], ["O", 0.0146, 0.0222, 0.6396], ["O", 0.9307, 0.1458, 0.9139], ["O", 0.1953, 0.3706, 0.6431], ["Ti", 0.7062, 0.396, 0.6786], ["O", 0.1113, 0.8053, 0.9614], ["O", 0.764, 0.7655, 0.7985], ["Ta", 0.0087, 0.3122, 0.9397], ["O", 0.5228, 0.4971, 0.9611], ["O", 0.2695, 0.3583, 0.8129], ["Ti", 0.6053, 0.7166, 0.7722], ["O", 0.9356, 0.0842, 0.6929], ["O", 0.6524, 0.8714, 0.9622], ["O", 0.963, 0.6511, 0.8409], ["O", 0.0725, 0.8224, 0.7968], ["O", 0.9163, 0.685, 0.9059], ["Ti", 0.3887, 0.6059, 0.7208], ["O", 0.5336, 0.5136, 0.791], ["Ti", 0.6117, 0.07, 0.8444], ["O", 0.6014, 0.2026, 0.8237], ["O", 0.4927, 0.4936, 0.6408], ["O", 0.4481, 0.3712, 0.8469], ["O", 0.213, 0.184, 0.6943], ["O", 0.6404, 0.8184, 0.6406], ["O", 0.157, 0.8215, 0.6402], ["O", 0.215, 0.669, 0.8048], ["Ta", 0.1717, 0.4257, 0.8717], ["O", 0.4732, 0.0218, 0.8692], ["Ta", 0.0144, 0.7109, 0.6659], ["O", 0.8723, 0.8199, 0.8551], ["Ta", 0.3805, 0.3586, 0.6665], ["O", 0.9033, 0.136, 0.8058], ["O", 0.484, 0.9689, 0.6411], ["Ti", 0.4794, 0.1114, 0.794], ["O", 0.5145, 0.9574, 0.8119], ["O", 0.0214, 0.3789, 0.6888], ["O", 0.6749, 0.0065, 0.6833], ["O", 0.5495, 0.2568, 0.7695], ["Ta", 0.2419, 0.1932, 0.8318], ["Ti", 0.0497, 0.0314, 0.6758], ["O", 0.3469, 0.924, 0.7731], ["O", 0.2885, 0.1583, 0.8705], ["Ti", 0.7968, 0.9893, 0.9332], ["Ti", 0.4963, 0.8817, 0.9424], ["O", 0.6398, 0.9608, 0.915], ["O", 0.335, 0.4788, 0.6918], ["O", 0.529, 0.0327, 0.9659], ["O", 0.3363, 0.142, 0.9629], ["O", 0.9123, 0.4091, 0.7397], ["O", 0.3675, 0.7232, 0.9598], ["O", 0.0667, 0.0336, 0.8283], ["O", 0.6896, 0.3594, 0.6417], ["O", 0.6195, 0.6311, 0.8551], ["Ti", 0.7019, 0.7867, 0.8314], ["Ti", 0.1674, 0.5106, 0.6606], ["O", 0.7346, 0.1722, 0.7646], ["O", 0.5191, 0.7167, 0.812], ["O", 0.1422, 0.9475, 0.9118], ["O", 0.4462, 0.7322, 0.762], ["O", 0.1516, 0.32, 0.9607], ["Ta", 0.8486, 0.1901, 0.6797], ["O", 0.9693, 0.4355, 0.9603], ["O", 0.8531, 0.1924, 0.641], ["O", 0.55, 0.5983, 0.7399]]}, "definitions": "The barrier for holes is the channel's valence edge less the insulator's, and that for electrons is the insulator's conduction edge less the channel's. By our own rule, the glass's valence edge passes over one filled level for every 20 anions, which in oxides usually puts it 0.2 to 0.7 eV under the highest, and with nitrogen can put it further. Its conduction edge passes over up to as many empty levels that are spread over fewer than ten atoms.", "run_times": ["r²SCAN and HSE06 on the channel's crystal (4 atoms): 11 s on 16 vCPUs (Intel Xeon).", "melt, quench and vibrations of the glass with PET-MAD, 6 runs (104 atoms): 1,724 to 2,009 s each on 4 vCPUs (AMD EPYC).", "r²SCAN relaxation of the glass in the DFT code, 6 runs (104 atoms): 278 to 1,046 s each on 16 vCPUs (AMD EPYC, Intel Xeon).", "levels of the glass in the DFT code, once with HSE06 and twice with dielectric-dependent PBE0, 6 runs (104 atoms): 408 to 972 s each on 16 vCPUs (AMD EPYC, Intel Xeon).", "melt and quench of the insulator on the channel with PET-MAD, 10 runs (284 atoms): 554 to 1,378 s each on 16 vCPUs (AMD EPYC, Intel Xeon).", "r²SCAN relaxation of the stack in the DFT code, 10 runs (374 atoms): 378 to 1,864 s each on 16 vCPUs (Intel Xeon)."]}